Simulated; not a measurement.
{"formula": "K4IrO4", "space_group": "C2/m", "property": "orbital make-up of the electronic states", "method": {"name": "r²SCAN, with Löwdin's projections of the states", "program": "our DFT code", "known_error": "In our tests on 61 crystals, our DFT code and VASP agreed within 0.05 eV on a centre and 1 point on a share nine times in ten, but another choice of orbitals often changes a share by 10 to 60% of itself, and typically moves a centre by 0.1 eV, or by 0.3 for an early metal's d and 0.7 for a metal's p."}, "notes": ["Our DFT code projects the states on free atoms' orbitals, made orthogonal by Löwdin's method, and our own script averages over energy, so counts and shares are approximate.", "A shell's centre is the mean energy of the middle 80% of its filled states, over all its element's atoms, and its marks are the means around their 10% and 90% points. Its count includes its share of the bonds, so a formally empty shell has one too.", "What a shell has below the lowest energy that is counted, as in the 2s bands of N, O and F, is left out, so its count can be short.", "Energies are from the valence-band top, and states are counted down to −12 eV, or −17 for K 3p. A shell may have gaps between its marks, so its centre is a mean and needn't be a level. Weight in a distant band can pull a mark far out, and the centre too.", "The shares of the highest filled and the lowest empty state are means over any states that are degenerate with them. Those within 0.3 eV can differ, since a flatter band nearby can outweigh that state.", "The rest of the states lies in shells that aren't named, such as most elements' outer s, or in no orbital, as between the atoms. Most metals' empty p shells aren't projected on, so their neighbours' counts and shares take in part of that weight.", "These states are calculated without spin–orbit coupling, which would split Ir 5d.", "The remaining notes are on the crystal's structure and ground state.", "With spin–orbit coupling a gap in r²SCAN is usually too narrow, so it needn't be nearer the real one than the gap without.", "The magnetic orders were compared without spin–orbit coupling, which is strong on Ir, and can change which is lowest.", "r²SCAN can choose the wrong magnetic order, or give one to a crystal that really has none."], "caution": "The crystal's structure or ground state is in some doubt; see the notes after the results.", "values": {"filled_shells": {"K 3p": {"electrons_per_atom": 5.9, "centre_eV": -13.82, "lower_mark_eV": -14.2, "upper_mark_eV": -13.5}, "Ir 5d": {"electrons_per_atom": 6.6, "centre_eV": -3.83, "lower_mark_eV": -6.0, "upper_mark_eV": -0.5}, "O 2p": {"electrons_per_atom": 5.0, "centre_eV": -2.9, "lower_mark_eV": -5.5, "upper_mark_eV": -1.1}}, "shares_within_0.3_eV_of_the_valence_band_top_percent": {"O 2p": 53, "Ir 5d": 42, "the rest": 5}, "shares_within_0.3_eV_of_the_conduction_band_bottom_percent": {"Ir 5d": 52, "O 2p": 43, "the rest": 6}, "shares_of_the_highest_filled_state_percent": {"O 2p": 54, "Ir 5d": 41, "the rest": 4}, "shares_of_the_lowest_empty_state_percent": {"Ir 5d": 52, "O 2p": 39, "the rest": 9}}, "structure": {"cell": {"a": 9.13, "b": 6.313, "c": 6.134, "beta": 105.58}, "sites": [["K", "4i", 0.192, 0, 0.586], ["K", "4i", 0.3783, 0, 0.1382], ["Ir", "2a", 0, 0, 0], ["O", "8j", 0.1102, 0.2137, 0.1993]], "relaxed_in": "r²SCAN", "starting_structure": "a calculated one from the Materials Project"}, "ground_state": {"method": "r²SCAN", "program": "our DFT code", "energy_above_hull_meV_per_atom": 0, "magnetic_order": "antiferromagnetic"}, "notes_on_the_results": {"notes": ["The highest energy at which K 3p holds most of the states is −13.39 eV, and the next band begins 7.25 eV above that.", "The remaining notes are on the crystal's structure and ground state.", "Without a U, the gap in r²SCAN of a compound with moments on an open d shell can be several times too narrow."]}, "run_times": {"this_property": ["Our DFT code, r²SCAN single point with density of states (18 atoms, 60 k-points, 616-point k-mesh for the density of states, spin-polarised): 2.0 min on 16 vCPUs (AMD EPYC)."]}}